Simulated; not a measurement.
{"formula": "Ca3Al2P4", "space_group": "C2/c", "property": "point defect", "of": {"defect": "interstitial H"}, "method": {"name": "HSE06 supercell at one k-point, with the atoms held where r²SCAN left them after a search in PBEsol, and corrected for its size", "program": "VASP 6.6.1, with our DFT code for the band gap and the permittivities, and pydefect 0.10.1 for the correction", "known_error": "Hydrogen's levels were 0.09 eV from measured ones on average in eight semiconductors."}, "notes": ["Charges from +1 to −1 were calculated, in a supercell of 54 atoms whose images lie 9.8 Å apart. There, at one mean-value k-point, away from Γ, VASP relaxed twelve defect structures with PBEsol, and then, with r²SCAN, the best at each charge that the defect held. A relaxation stops, often at its first step in the second functional, once it is predicted to gain under 4 meV more in the first or 8 meV in the second, and that gain is counted. One that runs out of steps may have up to 50 meV left. The size correction (after Kumagai and Oba) uses a static permittivity of 14 to 22 by axis.", "Only its likeliest places were calculated, so a lower one may have been missed. Only the nearest neighbours are listed, so longer bonds may be left out.", "The remaining notes are on the crystal's structure and ground state.", "The gap in r²SCAN is typically 20 to 30% too narrow, by our tests."], "values": {"host_band_gap_eV": 1.93, "stable_charges": [1, -1], "transition_levels": [{"charges": "+1/-1", "above_valence_band_eV": 1.18, "below_conduction_band_eV": 0.75}]}, "structure": {"cell": {"a": 12.631, "b": 9.821, "c": 6.46, "beta": 90.39}, "sites": [["Ca", "4e", 0, 0.0986, 0.25], ["Ca", "8f", 0.1206, 0.3708, 0.972], ["Al", "8f", 0.2037, 0.124, 0.5892], ["P", "8f", 0.1136, 0.3281, 0.4765], ["P", "8f", 0.1558, 0.0859, 0.9359]], "relaxed_in": "r²SCAN", "starting_structure": "a calculated one from the Materials Project"}, "ground_state": {"method": "r²SCAN", "program": "our DFT code", "energy_above_hull_meV_per_atom": 0, "magnetic_order": "none"}, "notes_on_the_results": {"notes": ["VASP then ran HSE06 on four of the defect's structures and on the perfect cell, with the atoms held. Those are the states that were stable in r²SCAN or might become so, and the hybrid hasn't tested any other charge. The valence-band top is the perfect cell's highest level, moved by r²SCAN's step from its k-point to the true top, and the gap of 1.9 eV is HSE06's by our DFT code.", "As the Fermi level rises through the gap, the defect's charge goes from +1 to −1. (+1/−1) lies 1.18 eV above the valence-band top and 0.75 eV below the conduction-band bottom. It takes more than one electron at once (negative U), and there the charge 0 lies 0.65 eV higher.", "Counting from the valence-band top, the study from r²SCAN's energies, in the same gap, has (+1/−1) at 1.15 eV.", "At a charge of +1, it has 1 P at 1.45 Å. At a charge of −1, it has 1 Al at 1.75 Å and 2 Ca at 2.04 to 2.19 Å."]}, "run_times": {"this_property": ["Our DFT code, r²SCAN single point (18 atoms, 24 k-points): 9 s on 4 vCPUs (Intel Xeon Platinum 8375C).", "Our DFT code, HSE06 single point with band energies (18 atoms, 36 k-points, bands at 1 k-point): 3.3 min on 16 vCPUs (AMD EPYC).", "Our DFT code, r²SCAN single point with band energies (18 atoms, 50 k-points, bands at 4 k-points): 17 s on 4 vCPUs (Intel Xeon 6975P-C).", "Our DFT code, r²SCAN DFPT Γ-point phonons, permittivity and Born charges with their ground state (18 atoms, 48 k-points, further k-points of its own for the field's response): 5.5 min on 4 vCPUs (Intel Xeon 6975P-C).", "pydefect, finite-size charge corrections, 21 runs: 2 to 6 s each on 4 vCPUs (AMD EPYC), summing to 66 s.", "Its runs, timed or not, include those on the perfect crystal, and the semilocal search for the defect's structures."]}}